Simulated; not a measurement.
{"formula": "Sc2WMn3", "space_group": "C2/m", "property": "magnetocrystalline anisotropy and orbital moments", "method": {"name": "r²SCAN with spin–orbit coupling, in the projected form, by second variation, summed by tetrahedra, without the spins' canting", "program": "dft", "known_error": "On 20 ferromagnetic metals in our tests, given their measured structures and orders, it had the measured easy direction for 16 and the anisotropy constant within a factor of two for 10, but another order can reverse its sign. r²SCAN has no unique form for spins that can tilt. On 60 random magnets with small cells, in the DFT code but with smearing, older PAW data and coarser k-meshes, the spin–orbit part in its multicollinear form, which we trust less, differed from the projected form's by a median of 21%, and had the other sign for 6."}, "notes": ["With so heavy an element, second variation can be a third off a self-consistent result.", "The anisotropy is for 0 K, and includes the dipolar energy. We haven't tested the orbital moments against measurements.", "The remaining notes are on the crystal's structure and ground state.", "r²SCAN can give a metal moments that are too large, or that the real one lacks, and can choose the wrong order.", "r²SCAN's large moments on Mn made several metals' volumes over 5% too large in our tests."], "caution": "The crystal's structure or ground state is in some doubt; see the notes after the results.", "structure": {"cell": {"a": 9.075, "b": 5.211, "c": 5.137, "beta": 124.13}, "sites": [["Sc", "4i", 0.3746, 0, 0.6264], ["W", "2a", 0, 0, 0], ["Mn", "2c", 0, 0, 0.5], ["Mn", "4e", 0.25, 0.25, 0]], "relaxed_in": "r²SCAN", "starting_structure": "a calculated one from the Alexandria database"}, "values": {"anisotropy_constant_MJ_per_m3": 5.24, "anisotropy_energy_meV_per_magnetic_atom": 1.1, "easy_axis": "[301]", "hard_axis": "[0.24 0 1]", "direction_is_clear_of_the_k_point_error": true, "orbital_moments_μB": {"spins along [301]": {"Sc": -0.011, "W": 0.024, "Mn1": -0.017, "Mn2": -0.009}, "spins along b": {"Sc": 0.004, "W": 0.028, "Mn1": -0.025, "Mn2": -0.015}}}, "ground_state": {"method": "r²SCAN", "program": "dft", "energy_above_hull_meV_per_atom": 110, "magnetic_order": "antiferromagnetic"}, "notes_on_the_results": {"notes": ["In the calculated order, spins are opposed in all of the Mn2–Mn2 pairs at 2.61 Å and in half of the Mn1–Mn2 pairs at 2.63 Å. An element's sites are numbered as they come in the structure. The real crystal's pattern can be another.", "Spin–orbit coupling is added to the collinear state by second variation. In r²SCAN the spin moments within atomic spheres are Sc ±0.07, W ±0.45, Mn1 ±3.01, Mn2 ±3.19 μB. The magnetic atoms are taken to be those of Mn1 and Mn2.", "The easiest direction is [301]. Spins along b cost 1.10 meV per magnetic atom more, and along [0.24 0 1], the hardest, 1.87. The barrier between the first two is K = 5.24 MJ/m³, to within about 0.35 from the k-points and how they are summed.", "In meV per magnetic atom, the energy along b less that along [301] is made of +0.90 from spin–orbit coupling in second variation with smearing, +0.15 from removing the smearing and +0.05 from the dipolar fields between the atoms (without a sample's shape). Half the change in each element's spin–orbit energy is Sc +0.01, W +0.64, Mn +0.20. That splits what two elements cause together equally between them, and would add up to the first part if second order were exact.", "Orbital moments are means over a site's atoms, projected on orthogonalised (Löwdin) atomic orbitals, in second variation, and positive where parallel to the atom's spin.", "The dipolar part is summed over the spin density of the run without spin–orbit coupling. It leaves out each atom's field on itself, taking an atom to be all the points that lie nearest to it.", "In its projected form, r²SCAN sees the spin density only along the direction that is being tested, so a tilt of the spins away from that direction has no exchange field. Symmetry lets the spins cant when they lie along some of these directions. The projected form leaves out the energy of that canting, which can exceed the whole anisotropy, and reverse its sign.", "The finest k-mesh has 5,184 points. The directions' energies are summed on it by tetrahedra, which have no smearing but converge more slowly with the k-mesh. The density, the spin and orbital moments and the elements' shares have a Gaussian smearing of 0.1 eV. The PAW data and the cutoff, of 528 eV, are the defaults of the DFT code.", "The remaining notes are on the crystal's structure and ground state.", "A non-collinear magnetic order, of which none was calculated, is likely to be lower.", "In its magnetic order, a distortion shifts atoms by up to 0.06 Å, which is averaged out in the structure that is given."]}, "run_times": {"this_property": ["r²SCAN single point (12 atoms, 192 k-points, spin-polarised): 24 s on 8 vCPUs (Intel Xeon).", "NumPy and SciPy, dipolar sum over the spin density: 3 s on 8 vCPUs (Intel Xeon).", "r²SCAN single point with force-theorem magnetic anisotropy, continued from the converged state, 2 runs (12 atoms, 192 k-points, spin-polarised): 8.9 min (1,536-point k-mesh for the non-self-consistent bands) and 24 min (5,184-point k-mesh for the non-self-consistent bands) on 8 vCPUs (Intel Xeon).", "Together these used 4.5 vCPU-hours."]}}